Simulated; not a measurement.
{"title": "In(CH₃)₃(g) → In(CH₃)₂* + CH₃*, at an adatom and the nearest rest atom (bare Si and bare Si) on Si(111)-2×2 with adatoms", "sort": "dissociative adsorption", "process": "epitaxy on Si from the vapour, or its doping, pretreatment or contamination", "equation": "In(CH₃)₃(g) → In(CH₃)₂* + CH₃*", "surface": "Si(111)-2×2 with adatoms: one adatom over a second-layer atom (the T4 site) and one rest atom in each 2×2 unit, as a model of the clean face's larger reconstruction. It is clean. The site is an adatom and the nearest rest atom (Si and Si), which are bare. In the equation, * marks a group on the surface.", "molecules": ["trimethylindium"], "series": [{"series": "dissociative adsorption, as the reaction changes (crystal: Si; face: (111)-2×2 with adatoms; cover of the other sites: none; at an adatom and the nearest rest atom (bare Si and bare Si))", "what_changes": "the reaction", "here": "In(CH₃)₃(g) → In(CH₃)₂* + CH₃*"}, {"series": "dissociative adsorption, as the crystal changes (reaction: In(CH₃)₃(g) → In(CH₃)₂* + CH₃*; face: (111)-2×2 with adatoms; cover of the other sites: none; site: an adatom and the nearest rest atom)", "what_changes": "the crystal", "here": "Si, at an adatom and the nearest rest atom (bare Si and bare Si)"}], "method": {"slab": "The slab has 8 atomic layers, and was built at the bulk's r²SCAN+rVV10 lattice constants. Its lowest two layers are held, as is the underside's ending of H. The top's reconstruction and cover were chosen, and weren't tested against others. For this record DFT relaxed all but the 36 held atoms of the slab's 111 (Si₉₉H₁₂), in a periodic cell of 13.31 by 13.31 Å at 60° (1.54 nm²) that is 30 Å high.", "dft": "Plane-wave PAW DFT in our DFT code, with a cutoff of 510 eV (around which the plane waves fade out), a 2×2 mesh of k-points shifted from Γ by 0.5 and 0.5 of a step, Gaussian smearing of 0.02 eV and a dipole correction. Each gas is one molecule in a box, at the same cutoff. Structures were converged on r²SCAN+rVV10's own forces, to 0.03 eV/Å unless a doubt says otherwise, by our optimiser, in which a learned potential only chooses the next point. Each energy is then a single point with a search for lower electronic states, magnetic ones included. The values in HSE06-D3(BJ), rev-vdW-DF2 and RPBE are such single points on r²SCAN+rVV10's structures, and not those methods' own minima or saddles. RPBE has no dispersion term, so can put a state that dispersion binds, as it does a large adsorbed molecule, far too high.", "search": "Paths were searched with the potential PET-MAD (PET-MAD-S 1.6, learned from r²SCAN without spin), with D3(BJ) added. From 4 choices of reacting atoms it relaxed 100 poses with the bonds half made, tried to climb from 14 of them to saddles, and drove the bonds from 10 other starts, and found 9 paths, repeats included. The choices were of these sorts: In(CH₃)₂ goes to the Si adatom and CH₃ to the Si rest atom; In(CH₃)₂ goes to the Si rest atom and CH₃ to the Si adatom. One of the lowest paths was then tried in DFT. Each saddle has a negative curvature in DFT, and was followed down on both sides. A lower path, or another reaction altogether, may exist. Any barrier between the gas and the path's start wasn't searched for in DFT.", "zero_point_terms": "They are harmonic, from the vibrations of 18 atoms at and around the reacting bonds, with all the others held. Each is for r²SCAN+rVV10's own states, and needn't suit a method whose value is between others. None is given for a value whose free molecule isn't wholly among those atoms.", "warnings": "The optimiser's points go through the program's interface for dynamics, which can warn of a trajectory's energy whenever the search jumps to an unrelated structure. A real change of electronic state at a given structure shows against its single point, and is then listed as a doubt."}, "known_errors": ["This sort of step missed our check against measurements. Against 3 measured activation energies of hydrides' and HCl's sticking on Si(001) and Ge(001), with zero-point terms added and the lowest of our mechanisms for each, r²SCAN+rVV10 was off by 0.33 eV on average (98% of their mean size), and too low in each. On the same structures the error was 0.26 eV (77%) in HSE06-D3(BJ), 0.21 eV (62%) in rev-vdW-DF2, 0.19 eV (57%) in RPBE. An apparent activation energy of sticking is only a rough measure of the saddle's energy from the gas.", "In 94 random steps of this kind, a second search with two to four times the tries found a path more than 0.1 eV lower, or one with no barrier, in 6, where barriers averaged 1.0 eV. Six slower ones hadn't ended, and neither search can find a mechanism that wasn't among its routes.", "On our structures, mostly of non-metals, VASP's single points repeated 133 of r²SCAN+rVV10's barriers to 0.008 eV on average (1% of their mean size), and 159 reaction energies to 0.012 eV (1%). A finer k-mesh moved such values by under 0.01 eV on average (under 1%), and by 0.17 eV at most.", "Energies are electronic ones, extrapolated to no smearing, with no zero-point, thermal or entropy terms and no spin–orbit coupling. They hold for this slab and coverage, and the slab's size wasn't varied for this case."], "reacting_bonds": {"site_and_mechanism": "In(CH₃)₂ goes to the Si rest atom and CH₃ to the Si adatom", "bonds_to_form": ["In112–Si3", "C113–Si110"], "bonds_to_break": ["In112–C113"], "bonds_free_to_break_or_stay": ["Si110–Si4"]}, "outcome": "One saddle was found on the path.", "values": [{"quantity": "barrier", "definition": "The energy of the saddle less that of the path's start.", "eV": {"r²SCAN+rVV10": 0.04, "HSE06-D3(BJ)": 0.04, "rev-vdW-DF2": 0.06, "RPBE": 0.04}, "agreement": "The slab's 3 methods with dispersion span 0.02 eV.", "zero_point_term_to_add_eV": {"r²SCAN+rVV10": -0.01}}, {"quantity": "saddle's energy from the gas", "definition": "The energy of the saddle less that of the reactants apart. It's negative where the saddle lies below the gas's level.", "eV": {"r²SCAN+rVV10": -1.12, "HSE06-D3(BJ)": -1.23, "rev-vdW-DF2": -0.99, "RPBE": -0.16}, "agreement": "The slab's 3 methods with dispersion agree on the sign, and span 0.24 eV, or 21% of r²SCAN+rVV10's value. RPBE, without dispersion, has the same sign as r²SCAN+rVV10."}, {"quantity": "reverse barrier", "definition": "The energy of the saddle less that of the path's end.", "eV": {"r²SCAN+rVV10": 1.75, "HSE06-D3(BJ)": 1.89, "rev-vdW-DF2": 1.59, "RPBE": 1.72}, "agreement": "The slab's 3 methods with dispersion span 0.30 eV, or 17% of r²SCAN+rVV10's value.", "zero_point_term_to_add_eV": {"r²SCAN+rVV10": -0.07}}, {"quantity": "adsorption energy", "definition": "The energy of the path's start less that of the reactants apart. It's negative where the gas binds, before it reacts. Only places near the reacting sites were searched.", "eV": {"r²SCAN+rVV10": -1.17, "HSE06-D3(BJ)": -1.27, "rev-vdW-DF2": -1.05, "RPBE": -0.2}, "agreement": "The slab's 3 methods with dispersion agree on the sign, and span 0.22 eV, or 19% of r²SCAN+rVV10's value. RPBE, without dispersion, has the same sign as r²SCAN+rVV10."}, {"quantity": "reaction energy", "definition": "The energy of the path's end less that of the reactants apart. It's negative where the step releases energy. The product is the minimum in which this path ends, and may not be the lowest.", "eV": {"r²SCAN+rVV10": -2.87, "HSE06-D3(BJ)": -3.11, "rev-vdW-DF2": -2.58, "RPBE": -1.88}, "agreement": "The slab's 3 methods with dispersion agree on the sign, and span 0.53 eV, or 18% of r²SCAN+rVV10's value. RPBE, without dispersion, has the same sign as r²SCAN+rVV10."}], "rate_constants": {"about": "log₁₀ of rates in s⁻¹ over one saddle at one site, by harmonic transition-state theory. Each takes its method's energies, and r²SCAN+rVV10's quantum vibrations of the atoms that the zero-point terms cover, with those under 50 cm⁻¹ raised to that. The spread is that of the methods with dispersion. It isn't the whole error, since tunnelling, other paths, anharmonic motion and the other atoms' entropy are left out. None is given where a barrier is too low for the theory, or from a molecule that the method binds by under 3kT. They haven't been checked against measurements, and aren't rates of growth or etching.", "tables": [{"of": "From the path's start over the saddle. The molecule can desorb instead, so this doesn't rank gases by how readily they react.", "rates": [{"celsius": 400, "log10_per_second": {"r²SCAN+rVV10": 12.1, "HSE06-D3(BJ)": 12.1, "rev-vdW-DF2": 12.0, "RPBE": 12.1}, "spread_in_decades": 0.1}, {"celsius": 600, "log10_per_second": {"r²SCAN+rVV10": 12.2, "HSE06-D3(BJ)": 12.2, "rev-vdW-DF2": 12.1, "RPBE": null}, "spread_in_decades": 0.1}, {"celsius": 800, "log10_per_second": {"r²SCAN+rVV10": 12.2, "HSE06-D3(BJ)": 12.2, "rev-vdW-DF2": 12.2, "RPBE": null}, "spread_in_decades": 0.0}, {"celsius": 1000, "log10_per_second": {"r²SCAN+rVV10": 12.3, "HSE06-D3(BJ)": 12.3, "rev-vdW-DF2": 12.2, "RPBE": null}, "spread_in_decades": 0.1}]}, {"of": "Backwards from the path's end over the saddle.", "rates": [{"celsius": 400, "log10_per_second": {"r²SCAN+rVV10": 0.4, "HSE06-D3(BJ)": -0.7, "rev-vdW-DF2": 1.5, "RPBE": 0.6}, "spread_in_decades": 2.2}, {"celsius": 600, "log10_per_second": {"r²SCAN+rVV10": 3.3, "HSE06-D3(BJ)": 2.5, "rev-vdW-DF2": 4.2, "RPBE": 3.5}, "spread_in_decades": 1.7}, {"celsius": 800, "log10_per_second": {"r²SCAN+rVV10": 5.2, "HSE06-D3(BJ)": 4.5, "rev-vdW-DF2": 5.9, "RPBE": 5.3}, "spread_in_decades": 1.4}, {"celsius": 1000, "log10_per_second": {"r²SCAN+rVV10": 6.5, "HSE06-D3(BJ)": 5.9, "rev-vdW-DF2": 7.1, "RPBE": 6.6}, "spread_in_decades": 1.2}]}]}, "notes": ["HSE06-D3(BJ)'s values are less sure, since the program warned of the saddle (dispersion reference change)."], "states": {"about": "All of these are r²SCAN+rVV10's, unless a key names another method. An atom's number is its place in the cell, and a bonded neighbour is any atom within about 1.3 times the sum of the covalent radii, which at a saddle can be a mere contact. Energies count from the surface before the step, with any arriving gas far away. An imaginary wavenumber is from DFT's curvature along a direction that the optimiser's model gave, so its size is a lower limit. Stiff vibrations are the harmonic ones above 1300 cm⁻¹, of the atoms around the reacting bonds alone. Bader's charges are left out where their basins were doubtful, and on a slab with covalent bonds between like atoms, where their signs can mislead. Löwdin's are on another scale, and are too positive by the electrons that their orbitals miss, as their mean shows. A slab's gap and edges are those of the whole thin slab at its k-points, surface states and underside included, so they aren't the material's own. Those points omit Γ, so they can overstate even the slab's gap, and serve only to compare states. Where a molecule has no bound empty level, its LUMO is a state of its box. The dipole is the whole cell's, and is positive where its positive end is on top.", "in_order": [{"state": "the surface before the step", "is": "a minimum", "lengths_Å": {"Si110–Si4": 2.47}, "bonded_neighbours_Å": {"Si3": "Si15 2.35, Si17 2.35, Si14 2.35", "Si4": "Si16 2.39, Si13 2.40, Si18 2.40, Si110 2.47", "Si110": "Si16 2.40, Si2 2.46, Si4 2.47, Si6 2.47"}, "loewdin_charges_e": {"Si3": -0.18, "Si4": 0.07, "Si110": 0.15, "mean of all atoms": 0.04}, "gap_eV": {"r²SCAN+rVV10": 0.8, "HSE06-D3(BJ)": 1.12}, "band_edges_from_the_vacuum_eV": {"r²SCAN+rVV10": {"highest_filled": -5.12, "lowest_empty": -4.32}, "HSE06-D3(BJ)": {"highest_filled": -5.25, "lowest_empty": -4.12}}, "dipole_e_Å": -0.23}, {"state": "the arriving gas", "is": "a molecule of InC₃H₉", "lengths_Å": {"In112–C113": 2.17}, "stiff_vibrations_per_cm": [1450, 1454, 3031, 3106, 3128], "bonded_neighbours_Å": {"In112": "C121 2.17, C117 2.17, C113 2.17", "C113": "H115 1.09, H116 1.09, H114 1.09, In112 2.17"}, "loewdin_charges_e": {"In112": 1.01, "C113": -0.81, "mean of all atoms": 0.03}, "homo_lumo_gap_eV": {"r²SCAN+rVV10": 4.76, "HSE06-D3(BJ)": 5.4}}, {"state": "the path's start", "is": "a minimum", "energy_eV": -1.17, "lengths_Å": {"In112–Si3": 2.73, "C113–Si110": 3.29, "In112–C113": 2.21, "Si110–Si4": 2.48}, "stiff_vibrations_per_cm": [1435, 1451, 3011, 3106, 3111], "bonded_neighbours_Å": {"Si3": "Si15 2.34, Si17 2.34, Si14 2.34, In112 2.73", "Si4": "Si16 2.39, Si13 2.40, Si18 2.40, Si110 2.48", "Si110": "Si16 2.43, Si2 2.46, Si6 2.46, Si4 2.48", "In112": "C121 2.21, C117 2.21, C113 2.21, Si3 2.73", "C113": "H115 1.09, H114 1.09, H116 1.09, In112 2.21"}, "loewdin_charges_e": {"Si3": -0.09, "Si4": 0.07, "Si110": 0.19, "In112": 0.72, "C113": -0.77, "mean of all atoms": 0.04}, "gap_eV": {"r²SCAN+rVV10": 0.84, "HSE06-D3(BJ)": 1.16}, "dipole_e_Å": -0.41}, {"state": "the saddle", "is": "a saddle", "energy_eV": -1.12, "lengths_Å": {"In112–Si3": 2.72, "C113–Si110": 2.71, "In112–C113": 2.32, "Si110–Si4": 2.54}, "angles_deg": {"C113–In112–Si3": 98, "In112–C113–Si110": 128, "Si4–Si110–C113": 165}, "imaginary_wavenumber_per_cm": 137, "stiff_vibrations_per_cm": [1386, 1432, 3044, 3181, 3193], "bonded_neighbours_Å": {"Si3": "Si17 2.34, Si14 2.34, Si15 2.35, In112 2.72", "Si4": "Si16 2.38, Si13 2.41, Si18 2.41, Si110 2.54", "Si110": "Si2 2.45, Si6 2.45, Si16 2.51, Si4 2.54", "In112": "C117 2.19, C121 2.19, C113 2.32, Si3 2.72", "C113": "H114 1.09, H116 1.09, H115 1.09, In112 2.32"}, "loewdin_charges_e": {"Si3": -0.1, "Si4": 0.07, "Si110": 0.23, "In112": 0.72, "C113": -0.73, "mean of all atoms": 0.04}, "gap_eV": {"r²SCAN+rVV10": 0.8, "HSE06-D3(BJ)": 1.12}, "dipole_e_Å": -0.24}, {"state": "the path's end", "is": "a minimum", "energy_eV": -2.87, "lengths_Å": {"In112–Si3": 2.59, "C113–Si110": 1.88, "In112–C113": 3.91, "Si110–Si4": 2.46}, "stiff_vibrations_per_cm": [1432, 1438, 3019, 3099, 3108], "bonded_neighbours_Å": {"Si3": "Si14 2.33, Si15 2.33, Si17 2.34, In112 2.59", "Si4": "Si16 2.36, Si13 2.42, Si18 2.42, Si110 2.46", "Si110": "C113 1.88, Si4 2.46, Si6 2.47, Si2 2.47, Si16 2.68", "In112": "C117 2.17, C121 2.17, Si3 2.59", "C113": "H114 1.09, H115 1.09, H116 1.09, Si110 1.88"}, "loewdin_charges_e": {"Si3": -0.1, "Si4": 0.01, "Si110": 0.42, "In112": 0.74, "C113": -0.73, "mean of all atoms": 0.04}, "gap_eV": {"r²SCAN+rVV10": 0.71, "HSE06-D3(BJ)": 1.02}, "dipole_e_Å": 0.18}]}, "structures": {"about": "Positions in Å of the reacting groups and the atoms that hold them, with the vacuum along +z. The slab is periodic in its plane, so two bonded atoms may be printed a cell apart. The minima and saddles are r²SCAN+rVV10's.", "the path's start": "Si2 8.95 0.10 17.59; Si3 5.55 1.92 18.01; Si4 12.09 1.92 17.58; Si6 8.95 3.74 17.59; Si13 13.24 -0.13 17.06; Si14 6.61 0.08 17.04; Si15 3.41 1.92 17.04; Si16 9.99 1.93 16.45; Si17 6.61 3.77 17.04; Si18 13.24 3.97 17.06; Si110 9.98 1.92 18.87; In112 5.55 1.93 20.73; C113 7.70 1.93 21.24; H114 8.16 2.83 20.82; H115 7.85 1.92 22.32; H116 8.16 1.04 20.81; C117 4.48 3.79 21.27; H118 3.47 3.75 20.86; H119 4.42 3.91 22.35; H120 5.03 4.64 20.85; C121 4.49 0.06 21.27; H122 4.43 -0.06 22.35; H123 3.47 0.10 20.86; H124 5.03 -0.79 20.85", "the saddle": "Si2 8.95 0.12 17.57; Si3 5.56 1.92 17.99; Si4 12.05 1.92 17.62; Si6 8.95 3.73 17.57; Si13 13.22 -0.11 17.08; Si14 6.62 0.07 17.03; Si15 3.41 1.92 17.05; Si16 9.99 1.92 16.43; Si17 6.62 3.78 17.03; Si18 13.22 3.96 17.08; Si110 9.88 1.92 18.94; In112 5.71 1.93 20.71; C113 8.02 1.93 20.90; H114 8.22 2.87 20.39; H115 8.41 1.91 21.92; H116 8.21 1.02 20.35; C117 4.92 3.84 21.42; H118 3.86 3.91 21.16; H119 5.03 3.92 22.50; H120 5.46 4.67 20.95; C121 4.94 0.01 21.41; H122 5.05 -0.08 22.49; H123 3.88 -0.07 21.16; H124 5.47 -0.82 20.94", "the path's end": "Si2 9.00 0.18 17.65; Si3 5.56 1.91 17.80; Si4 11.99 1.92 17.65; Si6 8.99 3.67 17.65; Si13 13.20 -0.09 17.09; Si14 6.68 0.03 17.00; Si15 3.35 1.93 17.03; Si16 9.98 1.93 16.41; Si17 6.67 3.81 17.01; Si18 13.20 3.94 17.09; Si110 9.98 1.92 19.08; In112 6.18 1.85 20.31; C113 10.04 1.92 20.96; H114 10.55 2.81 21.32; H115 10.58 1.04 21.31; H116 9.04 1.90 21.40; C117 6.49 3.76 21.29; H118 5.52 4.21 21.52; H119 7.05 3.65 22.22; H120 7.02 4.44 20.62; C121 6.50 -0.07 21.27; H122 7.01 0.06 22.23; H123 5.54 -0.56 21.43; H124 7.11 -0.71 20.62"}, "run_times": ["relaxations with the learned potential PET-MAD and D3(BJ) (111 atoms): 31 s on 8 vCPUs (AMD EPYC).", "search for the step's paths with the learned potential PET-MAD and D3(BJ) (124 atoms): 1,759 s on 16 vCPUs (AMD EPYC).", "r²SCAN+rVV10 relaxation in our DFT code, with the learned potential PET-MAD choosing the steps, 3 runs (111 to 124 atoms): 46 to 70 s each on 16 vCPUs (AMD EPYC).", "r²SCAN+rVV10 single point in our DFT code, with a search for lower electronic states, 6 runs (111 to 124 atoms): 126 to 799 s each on 16 vCPUs (AMD EPYC, Intel Xeon).", "r²SCAN+rVV10 relaxation of a molecule in our DFT code, with the learned potential PET-MAD choosing the steps (13 atoms): 17 s on 8 vCPUs (AMD EPYC).", "r²SCAN+rVV10 single point of a molecule in our DFT code, with a search for lower electronic states (13 atoms): 26 s on 8 vCPUs (AMD EPYC).", "r²SCAN+rVV10 search for saddles and their ends in our DFT code, with the learned potential PET-MAD choosing the steps (124 atoms): 1,068 s on 16 vCPUs (AMD EPYC).", "rev-vdW-DF2 single point of a molecule in our DFT code, with a search for lower electronic states (13 atoms): 21 s on 8 vCPUs (AMD EPYC).", "RPBE single point of a molecule in our DFT code, with a search for lower electronic states (13 atoms): 12 s on 8 vCPUs (AMD EPYC).", "HSE06-D3(BJ) single point of a molecule in our DFT code, with a search for lower electronic states (13 atoms): 28 s on 8 vCPUs (AMD EPYC).", "rev-vdW-DF2 single point in our DFT code, with a search for lower electronic states (111 atoms): 88 s on 16 vCPUs (AMD EPYC).", "RPBE single point in our DFT code, with a search for lower electronic states (111 atoms): 73 s on 16 vCPUs (AMD EPYC).", "HSE06-D3(BJ) single point in our DFT code, with a search for lower electronic states (111 atoms): 20 s on one H200.", "rev-vdW-DF2 single points on 3 structures in our DFT code, with a search for lower electronic states (124 atoms): 407 s on 16 vCPUs (Intel Xeon).", "RPBE single points on 3 structures in our DFT code, with a search for lower electronic states (124 atoms): 959 s on 16 vCPUs (Intel Xeon).", "HSE06-D3(BJ) single points on 3 structures in our DFT code, with a search for lower electronic states (124 atoms): 74 s on one H100.", "r²SCAN+rVV10 force constants by finite differences in our DFT code, 4 runs (111 to 124 atoms): 560 to 2,930 s each on 16 vCPUs (AMD EPYC, Intel Xeon).", "r²SCAN+rVV10 force constants by finite differences in our DFT code (13 atoms): 245 s on 8 vCPUs (AMD EPYC)."]}